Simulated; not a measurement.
{"formula": "BaCaTaN3", "space_group": "Cmcm", "property": "Seebeck coefficient against doping and temperature", "of": {"carriers": "electrons"}, "method": {"name": "Boltzmann equation at a constant relaxation time, on r²SCAN's bands with spin–orbit coupling", "program": "The DFT code and BoltzTraP2 26.3.1", "known_error": "In our only tests with gaps over 1 eV in r²SCAN, on three oxides and TiCoSb, whose gaps reach 2.2 eV, it fell short of all 14 measured coefficients, typically by a third."}, "notes": ["BoltzTraP2 interpolated the bands from 436 k-points that symmetry leaves distinct, and misses further points near the edges by about 1 meV.", "Each mass is that of one parabolic band with as many electrons and the same conductivity or Seebeck coefficient.", "The values without an axis are for grains of all orientations side by side.", "While one sign of carrier conducts, the coefficient depends on how the relaxation time changes with energy, and not on its length. The second set of values has scattering in proportion to the density of states, which in doped crystals missed measurements by more, nearly always falling short, and sometimes had the wrong sign.", "The highest power factor is sought among the dopings of 10¹⁷ to 10²¹ per cm³ that give the coefficient the carriers' own sign, and leave the Fermi level within 0.5 eV of the gap.", "Doping only moves the Fermi level in the static crystal's bands, which is crude at 10²¹ per cm³. Phonon drag and polarons are left out, and whether the crystal can be so doped or so heated isn't calculated.", "The remaining notes are on the crystal's structure and ground state.", "The gap in r²SCAN is typically 20 to 30% too narrow, by our tests."], "values": {"net_doping_per_cm3": [1e+18, 1e+19, 1e+20, 1e+21], "seebeck_coefficient_microvolt_per_K": {"300 K": [-482, -289, -123, -33], "600 K": [-586, -389, -203, -71], "900 K": [-649, -452, -260, -110]}, "seebeck_coefficient_with_scattering_by_density_of_states_microvolt_per_K": {"300 K": [-402, -216, -73, -7], "600 K": [-510, -315, -136, -15], "900 K": [-570, -373, -184, -33]}, "seebeck_coefficient_by_axis_microvolt_per_K": {"a": {"300 K": [-487, -293, -124, -27], "600 K": [-586, -389, -202, -63], "900 K": [-646, -448, -256, -106]}, "b": {"300 K": [-458, -266, -101, -49], "600 K": [-562, -365, -184, -100], "900 K": [-644, -447, -261, -142]}, "c": {"300 K": [-489, -295, -129, -32], "600 K": [-594, -396, -210, -67], "900 K": [-653, -456, -263, -104]}}, "conductivity_over_relaxation_time_1e18_per_ohm_m_s": {"300 K": [0.052, 0.52, 5.0, 36], "600 K": [0.047, 0.47, 4.5, 34], "900 K": [0.042, 0.42, 4.0, 31]}, "conductivity_over_relaxation_time_by_axis_1e18_per_ohm_m_s": {"a": {"300 K": [0.052, 0.52, 5.1, 36], "600 K": [0.049, 0.48, 4.7, 33], "900 K": [0.043, 0.42, 4.1, 30]}, "b": {"300 K": [0.032, 0.31, 2.5, 14], "600 K": [0.024, 0.23, 2.1, 15], "900 K": [0.019, 0.19, 1.8, 15]}, "c": {"300 K": [0.072, 0.73, 7.3, 59], "600 K": [0.07, 0.7, 6.9, 55], "900 K": [0.064, 0.64, 6.2, 49]}}, "fermi_level_above_the_conduction_band_bottom_eV": {"300 K": [-0.07, -0.01, 0.08, 0.31], "600 K": [-0.21, -0.09, 0.05, 0.29], "900 K": [-0.38, -0.2, -0.01, 0.26]}, "conductivity_mass_in_electron_masses": {"300 K": [0.54, 0.54, 0.57, 0.77], "600 K": [0.59, 0.6, 0.62, 0.82], "900 K": [0.67, 0.67, 0.7, 0.9]}, "seebeck_mass_in_electron_masses": {"300 K": [0.92, 0.93, 1.0, 1.1], "600 K": [1.0, 1.0, 1.1, 1.2], "900 K": [1.1, 1.1, 1.1, 1.4]}, "highest_power_factor_over_relaxation_time_1e10_W_per_m_K2_s": {"300 K": 7.5, "600 K": 21, "900 K": 39}, "doping_at_that_power_factor_per_cm3": {"300 K": 1e+20, "600 K": 3e+20, "900 K": 7e+20}, "seebeck_coefficient_at_that_power_factor_microvolt_per_K": {"300 K": -120, "600 K": -133, "900 K": -131}, "gap_of_these_bands_eV": 2.34}, "structure": {"cell": {"a": 6.022, "b": 11.388, "c": 5.809}, "sites": [["Ba", "4c", 0, 0.2468, 0.25], ["Ca", "4c", 0, 0.9299, 0.25], ["Ta", "4c", 0, 0.5544, 0.25], ["N", "4c", 0, 0.7222, 0.25], ["N", "8e", 0.2766, 0, 0]], "relaxed_in": "r²SCAN", "starting_structure": "a calculated one from the Alexandria database"}, "ground_state": {"method": "r²SCAN", "program": "dft", "energy_above_hull_meV_per_atom": 8, "magnetic_order": "none"}, "notes_on_the_results": {"notes": ["The bands have a gap of 2.34 eV, against a gap of 2.36 eV without spin–orbit coupling.", "Within 0.3 eV of their bottom, the conduction bands have minima at the zone-boundary point k = (0, 1, 0) (one valley), at Γ (one valley, 0.02 eV higher) and at a point near k = (0, 0.75, 0) (2 valleys, 0.17 eV higher). Here k is in the reciprocal axes of the conventional cell. Valleys with a barrier of under 15 meV between them count as one."]}, "run_times": {"this_property": ["r²SCAN+SOC single point with band energies, 4 runs (12 atoms, 48 k-points): from 6 s (bands at 4 k-points) to 31 s (bands at 171 k-points) on 16 vCPUs (AMD EPYC), summing to 76 s.", "BoltzTraP2, band interpolation and Boltzmann transport (12 atoms, 11 bands, 436 irreducible k-points): 17 s on 4 vCPUs (AMD EPYC).", "BoltzTraP2, band interpolation and search for valleys (12 atoms, 11 bands, 436 irreducible k-points): 12 s on 4 vCPUs (AMD EPYC).", "Together these used 22 vCPU-minutes."]}}